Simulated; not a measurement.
{"formula": "AgSnSb2Te4", "space_group": "P2/m", "property": "Bader charges", "method": {"name": "r²SCAN+rVV10, with Bader's analysis of the density", "program": "our DFT code", "known_error": "In our tests on over 100 crystals, our DFT code's and VASP's mean charges of an element differed by 0.01 e in the median, and by about 0.3 e at most, in perchlorates, where our DFT code's match a calculation with all the electrons."}, "notes": ["Sites are numbered by element in the order of the structure's list, and are given only where an element's atoms differ by 0.05 e or more.", "A Bader charge is not an oxidation state: in a salt it's usually smaller, and in an alloy it also counts how the atoms share the space.", "Our own script averages the atoms' charges, and gives any maximum of the density on a bond between two like atoms of a non-metal or metalloid to those atoms.", "Electrons between the atoms, as in an electride, count as an atom's unless the density has a maximum there.", "The values leave out spin–orbit coupling."], "structure": {"cell": {"a": 7.538, "b": 4.385, "c": 7.536, "beta": 109.34}, "sites": [["Ag", "1a", 0, 0, 0], ["Sn", "1e", 0.5, 0.5, 0], ["Sb", "1f", 0, 0.5, 0.5], ["Sb", "1g", 0.5, 0, 0.5], ["Te", "2m", 0.2432, 0, 0.7557], ["Te", "2n", 0.243, 0.5, 0.2434]], "relaxed_in": "r²SCAN+rVV10", "starting_structure": "a calculated one from the Alexandria database"}, "values": {"mean_charges_e": {"Ag": 0.17, "Sn": 0.59, "Sb": 0.47, "Te": -0.42}, "charges_of_unlike_sites_e": {"Sb1": 0.44, "Sb2": 0.51}, "mean_basin_volumes_Å3": {"Ag": 21.8, "Sn": 24.9, "Sb": 26.9, "Te": 33.6}}, "ground_state": {"method": "r²SCAN+rVV10", "program": "our DFT code", "energy_above_hull_meV_per_atom": 76, "magnetic_order": "none"}, "run_times": {"this_property": ["Our DFT code, r²SCAN+rVV10 single point with Bader charges (8 atoms, 384 k-points): 18 s on 16 vCPUs (AMD EPYC)."]}}